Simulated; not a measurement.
{"formula": "LiSrAlF6", "space_group": "P-31c", "property": "band gap", "method": {"name": "HSE06, without phonons or spin–orbit coupling, but for the values that name the coupling", "program": "dft"}, "notes": ["HSE06's band edges were sought on its k-mesh, at points where the ground state's bands lie at or near their edges, and where its own levels pointed to a narrower gap. So a place that symmetry doesn't fix is usually taken from those bands, and is only rough.", "Coordinates of k are in the reciprocal axes of the conventional cell."], "values": {"band_gap_eV": 9.75, "gap_type": "indirect", "valence_top_at": "near k = (0.21, 0.21, 0.33)", "conduction_bottom_at": "Γ", "least_direct_gap_eV": 9.79, "least_direct_gap_at": "Γ", "band_gap_with_spin_orbit_eV": 9.75}, "measured": ["Measured: optical gap 10.4 eV (optical absorption edge)."], "structure": {"cell": {"a": 5.06, "c": 10.293}, "sites": [["Li", "2c", "1/3", "2/3", 0.25], ["Sr", "2b", 0, 0, 0], ["Al", "2d", "2/3", "1/3", 0.25], ["F", "12i", 0.029, 0.3862, 0.6491]], "relaxed_in": "r²SCAN", "starting_structure": "a calculated one from the Materials Project"}, "ground_state": {"method": "r²SCAN", "program": "dft", "energy_above_hull_meV_per_atom": 0, "band_gap_eV": 8.35, "magnetic_order": "none"}, "notes_on_the_results": {"notes": ["Spin–orbit coupling doesn't change the gap in r²SCAN on this structure, and so is taken not to change HSE06's.", "The remaining notes are on the crystal's structure and ground state.", "The crystal's relaxation began in space group P2_1/c with 36 atoms in the primitive cell, and ended within 0.03 Å of the higher symmetry of space group P-31c."], "on_the_method": {"known_error": "In our tests on 19 halides to which it gave over 6 eV, HSE06 was 2 eV narrower than the measured gap on average."}}, "run_times": {"this_property": ["HSE06 single point with band energies (18 atoms, 32 k-points, bands at 1 k-point): 18 s on 16 vCPUs (AMD EPYC).", "r²SCAN+SOC single point with band energies (18 atoms, 48 k-points, with a search for the band edges over many further k-points): 20 s on 16 vCPUs (AMD EPYC).", "Together these used 10 vCPU-minutes.", "Of these, the runs added for a study of the band edges with spin–orbit coupling (methods run: r²SCAN+SOC) used 5.3 vCPU-minutes.", "A calculation may also rest on runs that weren't added for it."]}}